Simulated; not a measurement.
{"formula": "MgTa2S4", "space_group": "Imm2", "property": "surface energy and band edges", "of": {"face": "(0 3 1)", "terminations": ["S, with TaS at 0.72 Å beneath it as cut", "S, with Ta at 0.09 Å beneath it as cut"]}, "method": {"name": "r²SCAN on a slab, with HSE06 for the band edges that are marked so", "program": "dft", "known_error": "We haven't tested such a face's values against measurement."}, "notes": ["The surface stress is rough: in our test on one face of a metal, it went from 0.8 to 1.9 N/m with the mesh and the thickness.", "The cut breaks 8.2 Mg–S (2.56 to 2.62 Å), 8.2 Ta–S (2.49 to 2.51 Å) and 5.5 Ta–Ta (3.32 Å) bonds per nm², for the two new faces together.", "The slab's two sides differ, so its energy and stress are their means, and any pair of numbers is in the order of the terminations.", "The slab is bare and stoichiometric. A learned potential (PET-OMat) chose its cut and starting positions, from which r²SCAN relaxed it, with its middle held. A reconstruction may have been missed.", "The values leave out spin–orbit coupling.", "The remaining notes are on the crystal's structure and ground state.", "The crystal lies 50 meV per atom above another structure of this formula, one from our own calculations in space group Pnnm."], "caution": "Some of these results are doubtful; see the notes after them.", "structure": {"cell": {"a": 3.345, "b": 13.377, "c": 5.734}, "sites": [["Mg", "2a", 0, 0, 0], ["Ta", "4d", 0, 0.2522, 0.0098], ["S", "4d", 0, 0.1326, 0.677], ["S", "4d", 0, 0.3687, 0.674]], "relaxed_in": "r²SCAN", "starting_structure": "a calculated one, made by putting other elements into a structure from the Materials Project or the Crystallography Open Database and relaxing it with the learned potential PET-OMat", "slab": {"atoms": 42, "thickness_A": 21.1, "surface_cell": {"a": 3.35, "b": 11.02, "gamma": 81.3}}}, "values": {"mean_surface_energy_J_per_m2": 1.0, "ionisation_energy_eV": null, "electron_affinity_eV": null, "mean_tensile_surface_stress_averaged_over_directions_N_per_m": 1.3, "outer_atoms_move_out_from_slab_middle_A": [{"S": -0.01}, {"S": 0.13}]}, "ground_state": {"method": "r²SCAN", "program": "dft", "energy_above_hull_meV_per_atom": 50, "magnetic_order": "none"}, "notes_on_the_results": {"notes": ["Once relaxed, the slab seems to have an electric field inside, which tilts its levels from one face to the other. So its levels are unreliable, and aren't given as values.", "Relaxing moves Mg atoms by up to 1.0 Å, so the values are of a face that has rearranged, and may no longer end as it was cut.", "The slab has no gap, because its faces have states of their own or charge passes between them. Moments or a larger reconstruction could open a gap and lower the energy.", "The surface stress isn't converged with thickness: a thinner slab gives 1.6 N/m.", "The remaining notes are on the crystal's structure and ground state.", "In r²SCAN, a gap as narrow as this crystal's is often half the real one, or less."]}, "run_times": {"this_property": ["The learned potential PET-OMat, first guess at the structure, which DFT may not use (7 atoms): 10 s on 4 vCPUs (AMD EPYC).", "The learned potential PET-OMat, screening and relaxations of candidate slabs, 3 runs (at most 128 atoms): from 80 s (1 face) to 4.8 min (14 faces) on 16 vCPUs, summing to 8.0 min.", "r²SCAN single point, 15 runs: from 10 s (28 atoms, 12 k-points, cell with vacuum) to 99 s (42 atoms, 85 k-points, cell with vacuum) on 16 vCPUs, summing to 10 min.", "r²SCAN single point, 5 runs: from 13 s (7 atoms, 275 k-points) to 33 s (28 atoms, 12 k-points, cell with vacuum) on 4 vCPUs (AMD EPYC), summing to 1.7 min.", "r²SCAN relaxation in a fixed cell, 10 runs (cell with vacuum): from 11 s (14 atoms, 28 k-points, 4 steps) to 96 s (42 atoms, 44 k-points, 6 steps) on 16 vCPUs, summing to 6.8 min.", "HSE06 single point with band energies (7 atoms, 135 k-points, bands at 5 k-points): 19 s on 16 vCPUs (AMD EPYC).", "HSE06 single point (7 atoms, 135 k-points): 35 s on 16 vCPUs (AMD EPYC).", "HSE06 single point with band energies, 3 runs (7 atoms, 135 k-points): from 25 s (bands at 15 k-points) to 29 s (bands at 14 k-points) on 16 vCPUs (AMD EPYC), summing to 82 s.", "r²SCAN single point with band energies (7 atoms, 135 k-points, bands at 1 k-point): 9 s on 4 vCPUs (AMD EPYC).", "HSE06 single point, 3 runs (cell with vacuum): from 30 s (14 atoms, 24 k-points) to 75 s (28 atoms, 12 k-points) on 16 vCPUs (AMD EPYC), summing to 2.8 min.", "Together these used 8.1 vCPU-hours.", "These runs were for 4 cuts of its faces together."]}}